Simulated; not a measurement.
{"film": "amorphous InGaZnO₄ of low density (5.24 g/cm³)", "defect": "one H in an oxygen vacancy", "method": "Plane-wave PAW DFT in VASP 6.6.1, with the potentials In_d, Ga_d_GW, Zn, O and H, at 450 eV, in a periodic amorphous cell of about 72 metal atoms, made self-consistent at the one k-point (¼, ¼, ¼). Each run begins with a rough one in PBEsol, which in a charged cell gives a BRMIX warning, as it starts from neutral atoms. Every run is a single point at a structure that r²SCAN relaxed in our DFT code, in a cell that a learned potential had quenched. A defect's structure is a minimum from a search about one site. It needn't be the lowest there, nor its charge the stable one. The cell has one defect for about 100 O, and a uniform background cancels any charge. Its O are matched to the perfect film's by the least movement, which also names any vacant site, and a distance from the defect is from the nearest of that site and its H. r²SCAN and LAK are meta-GGAs, and HSE06 is a screened hybrid. A shift is a core electron's binding energy, as XPS sees it, less its element's mean in the perfect cell. An initial-state shift has no hole, and is that of the depth of r²SCAN's 1s level, for the metals too. A shift with the hole comes from the cost in total energy of taking an electron from one atom's O 1s, In 3d, Ga 2p or Zn 2p shell and out of the cell, while the valence electrons relax, without spin, and the atoms and the other core electrons are held. That cost less the 1s level's depth is set against its mean over eight O, or two atoms of that metal, drawn at random from the perfect cell, and the difference is added to the initial-state shift. A defect's cell is aligned with the perfect one on the levels of the half of the atoms that lie furthest from the defect. The atoms described are any hydroxyl's O, the nearest metal to any H on metal and, where electrons are trapped, the nearby metal or pair of metals whose spheres gain most s electrons in r²SCAN. Beside an H, those must also match the metals that hold the electrons in our DFT code. If that leaves no O or no metal, the most changed one is added, which is that within 4 Å whose 1s level the defect moves most, up or down. In, Ga and Zn count as bonded to O within 2.65, 2.35 and 2.5 Å, and to H within 2.45, 2.2 and 2.25, and H to O within 1.3.", "film's_making": "The film is modelled by 8 cubic, periodic and stoichiometric cells of 168 atoms, with no surface and no hydrogen of their own. A learned potential cooled each from a melt, at 10 K/ps from 1,900 to 700 K, in a swollen box that it then released, which left it less dense, with wider voids. r²SCAN relaxed the cells to zero pressure, though a cube keeps a shear stress of about 1 GPa, and aged them: it put a vacancy (neutral, and +2) or a proton at each O, or a hydride beside each metal atom, relaxed, undid that and relaxed again, and kept any form that was over 0.04 eV lower with no O–O or metal–metal bond. A wider search can still find lower ones. A sputtered or ALD film isn't made so, and its structure may differ.", "known_errors": "An initial-state shift can have the wrong sign beside a defect: in our first 450 or so defects, r²SCAN's hole added 0.4 to 1.0 eV at a hydroxyl, and took 0.3 to 1.0 eV from a metal with trapped electrons, 0.2 ± 0.1 from a hydride's metal and 0.1 ± 0.2 from an O beside a vacancy. Beside a charged defect that was alone, with no free carriers, the shifts would be roughly 0.2 eV higher for each positive charge and lower for each negative one, which can be 100% of them, and that isn't added. The few drawn atoms leave the zero of the shifts with a hole unsure by about 0.04 eV, or 8% of a shift of 0.5 eV. In five defects' cells, a cutoff of 600 eV or four k-points moved r²SCAN's shifts by at most 0.01 eV, or 2% of their mean size. Between gases, such shifts were within about 5% of those of PySCF with all electrons, though each metal had only two or three gases. No larger cell was tried, and no second code has repeated a film.", "lab_check": "Against hydroxyls' measured O 1s shifts in eight crystalline hydroxides and oxyhydroxides, r²SCAN's were 14% (0.16 eV) off on average, mostly too small, which passes our bar of 25%. LAK's and HSE06's were 12% off. In amorphous InGaZnO₄, ZnGa₂O₄ and ZnAl₂O₄, seven separations of O 1s from a metal's line, less the same in that metal's own oxide, were 92% (0.23 eV) off in r²SCAN, which misses that bar, though the sources themselves scatter by 0.1 to 0.3 eV. The shifts of metal–metal bonds in GaSe and InSe had the right sign and were 33% too small, but are too few for a test. No shift at a vacancy or a hydride was checked.", "series": "XPS shifts: single H atoms in oxygen vacancies in amorphous InGaZnO₄ of low density (5.24 g/cm³)", "cell": {"name": "cell 2, site 117", "atoms_with_no_defect": "In24 Ga24 Zn24 O96", "side_Å": 13.11, "film's_density_g/cm³": 5.24}, "charge": "−1", "hydrogen_is": "H on metal", "metals_about_the_vacant_site_in_the_perfect_film": "In2Zn2", "atoms_within_4_Å_of_the_defect_or_described_below,_by_their_numbers_in_this_cell,_xyz_in_Å": "the vacant site: 2.52 -0.29 0.10; H 167: 0.00 0.00 0.00; Zn 54: 0.64 -0.76 -1.17; In 7: 2.72 1.10 1.04; Zn 65: 4.21 -0.56 -0.45; In 4: 2.22 -1.90 1.36; O 131: -1.63 1.72 0.57; O 72: 0.59 0.97 2.36; O 156: 4.39 -2.04 0.80; O 104: 1.03 -2.56 -0.26; Ga 28: -1.60 1.88 -1.29; Ga 40: -0.11 2.40 1.42; O 74: 4.01 -0.09 -2.34; O 162: -2.12 -1.59 1.19; O 128: 1.25 0.71 -2.53; O 106: 1.43 2.66 0.39; Zn 66: -2.67 0.31 1.47; O 105: -1.65 0.58 -2.53; Zn 62: -0.54 -0.54 3.05; O 116: 4.49 2.28 0.67; O 123: 0.28 -1.67 -2.85; O 147: 3.02 -1.41 3.22; O 85: 0.42 -2.14 2.56; Ga 27: 2.93 1.34 -2.86; In 5: -0.63 -3.21 1.09; O 143: 3.34 1.70 2.98; Ga 39: -0.12 -0.01 -3.65; O 102: -0.51 3.31 -1.57; O 134: 6.23 -0.17 -0.58; Ga 47: 4.82 -1.55 2.94; Ga 34: 1.26 3.59 -1.18; O 135: 2.55 -4.06 1.37", "about_this_form": ["A wider search in r²SCAN has since found a lower form at this site and charge.", "In r²SCAN this form's highest filled level lies over the conduction edge or within 0.3 eV of it, so in a larger cell the band may take its electrons.", "Its H is bonded as at charge +1, and metals nearby trap the two further electrons. Except in Ga-rich films with no In, such forms nearly always lie over their site's form at +1 in HSE06, even with the Fermi level at the conduction edge."], "atoms": [{"line": "O 1s of atom 116", "is": "the most changed O within 4 Å", "neighbours_(and_how_many_O_each_metal_has)": "Ga at 1.75 Å (4 O), Zn at 1.90 Å (4 O), In at 2.16 Å (4 O)", "from_the_defect_Å": 3.3, "in_the_perfect_film": "Ga at 1.77 Å (4 O), Zn at 1.93 Å (5 O), In at 2.09 Å (5 O)", "moved_from_there_Å": 0.15, "initial-state_shift_in_r²SCAN_eV": -0.53, "of_which_the_change_from_the_perfect_film_eV": -0.47, "shift_with_the_hole_eV": {"r²SCAN": -0.47, "LAK": -0.48, "HSE06": -0.51}}, {"line": "Zn 2p of atom 54", "is": "the nearest metal to an H on metal", "neighbours": "O at 1.94, 2.05 and 2.09 Å; H at 1.54 Å; nearest metal Ga at 2.70 Å", "from_the_defect_Å": 1.54, "in_the_perfect_film": "O at 1.94, 1.99, 1.99 and 2.02 Å; nearest metal Ga at 2.80 Å", "moved_from_there_Å": 0.73, "initial-state_shift_in_r²SCAN_eV": -0.1, "of_which_the_change_from_the_perfect_film_eV": -0.04, "shift_with_the_hole_eV": {"r²SCAN": -0.53, "LAK": -0.59, "HSE06": -0.63}}, {"line": "In 3d of atom 7", "is": "a metal with a share of the trapped electrons", "neighbours": "O at 2.12, 2.12, 2.16 and 2.50 Å; nearest metal Zn at 2.69 Å", "from_the_defect_Å": 1.7, "in_the_perfect_film": "O at 2.05, 2.06, 2.06, 2.09 and 2.29 Å; nearest metal Zn at 2.96 Å", "moved_from_there_Å": 0.38, "s_electrons_gained_in_r²SCAN": 0.13, "initial-state_shift_in_r²SCAN_eV": -0.23, "of_which_the_change_from_the_perfect_film_eV": 0.13, "shift_with_the_hole_eV": {"r²SCAN": -0.75, "LAK": -0.76, "HSE06": -0.83}}], "other_atoms_within_4_Å": {"columns": "the atom (and its neighbours), its distance from the defect in Å, its initial-state shift in r²SCAN, and the change in that from the perfect film, in eV", "rows": ["Zn 65 (3 O, was 4 O) 1.80 0.68 0.54", "In 4 (5 O, was 6 O) 2.06 -0.23 0.34", "O 131 (Ga2Zn) 2.44 -0.05 -0.08", "O 72 (In2GaZn) 2.61 -0.25 -0.34", "O 156 (In2GaZn) 2.65 -0.12 0.01", "O 104 (In3Zn) 2.74 -0.16 0.00", "Ga 28 (4 O) 2.78 0.02 0.11", "Ga 40 (4 O) 2.79 -0.09 -0.15", "O 74 (Ga2Zn) 2.87 0.19 0.08", "O 162 (In2Zn) 2.90 -0.21 -0.03", "O 128 (Ga2Zn) 2.91 -0.85 -0.24", "O 106 (InGa2) 3.05 -0.17 -0.19", "Zn 66 (4 O) 3.06 -0.16 -0.03", "O 105 (Ga2Zn) 3.08 -0.03 -0.05", "Zn 62 (4 O) 3.14 -0.27 -0.20", "O 123 (InGaZn) 3.32 -0.68 -0.17", "O 147 (InGaZn) 3.35 -0.48 -0.07", "O 85 (In2Zn2) 3.36 -0.41 -0.12", "Ga 27 (4 O) 3.40 0.03 -0.14", "In 5 (6 O) 3.45 0.05 0.04", "O 143 (In2Zn) 3.59 -1.09 -0.35", "Ga 39 (5 O) 3.65 -0.58 -0.02", "O 102 (Ga2Zn) 3.70 -0.28 -0.02", "O 134 (Ga2Zn2) 3.78 0.57 -0.13", "Ga 47 (5 O) 3.87 -0.15 -0.03", "Ga 34 (4 O) 3.98 -0.28 -0.03", "O 135 (In4) 3.98 -0.44 -0.14"]}, "initial-state_shifts_in_r²SCAN_of_the_cell's_95_O": {"mean_change_from_the_perfect_film_of_the_17_within_4_Å_eV": -0.14, "greatest_eV": {"here": 1.0, "at_the_same_sites_in_the_perfect_film": 0.97}, "number_over_+0.8_eV": {"here": 1, "at_the_same_sites_in_the_perfect_film": 1}}, "rough_addition_to_the_shifts_beside_the_defect_if_it_were_alone,_with_no_background_or_free_carriers,_as_a_point_charge_in_the_film's_calculated_static_permittivity_eV": -0.26, "mean_seconds_for_one_hole_on_16_vCPUs,_with_the_last_two_starting_from_r²SCAN's_orbitals": {"the start in PBEsol": 292, "r²SCAN": 551, "LAK": 667, "HSE06": 2547}, "run_times": ["r²SCAN ground state, with core levels and field gradients, in VASP, 2 runs (168 atoms): 640 to 1,088 s each on 16 vCPUs (AMD EPYC).", "single points with a core hole in r²SCAN, then LAK, then HSE06, in VASP, 3 runs (168 atoms): 2,652 to 5,015 s each on 16 vCPUs (AMD EPYC, Intel Xeon).", "LAK ground state, with core levels and field gradients, in VASP (168 atoms): 833 s on 16 vCPUs (AMD EPYC).", "HSE06 ground state, with core levels and field gradients, in VASP (168 atoms): 3,571 s on 16 vCPUs (AMD EPYC)."]}